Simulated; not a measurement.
{"material": "amorphous SiO₂/largely crystalline HfO₂ with an oxide layer of 75% Ac and 25% Mg", "family": "dipole layers between amorphous silica and largely crystalline hafnia", "design": {"dopant": "Mg", "codopant": "Ac", "share": 75}, "added_cations_1e14_per_cm2": {"Ac": 5.44, "Mg": 1.81}, "method": "Learned potentials made this structure. NEP89 quenched the two films, and PET-MAD relaxed them, and then, with every mass set to 25 u, melted the middle of the stack at 5000 K, held it at 3200 K for 4.5 ps, cooled it to 1400 K in 9 ps and then to 100 K, and relaxed it. r²SCAN at 500 eV (PAW, Γ point, dipole correction) then relaxed it for up to 12 steps, towards 0.12 eV/Å. Atoms tagged 0 stayed where the potentials put them, and those tagged 2 moved as one body. The undoped stacks' and crystalline oxides' values were calculated beforehand in the DFT code, with the same PAW files. A threshold shift is the vacuum step of a blank, which is the same stack with a layer of HfO₂, less this stack's.", "check_against_measurements": "This method missed its check: for six elements, differences between mean shifts were 0.32 V off, where 0.25 was allowed and predicting no change gives 0.44. That supports a large change's direction, and not its size. The other quantities are unchecked. No measured shift was compared for Ac.", "limits": "There is no silicon channel, gate metal or fixed charge, and the layer was put at the interface by hand. The potentials have no explicit long-range electrostatics. PET-MAD's energies favour large dipoles more than r²SCAN's do, so it probably exaggerates differences between layers. The slab's free faces can set its gap. The melt's height is fixed by an assumed volume for each oxide, which the added thickness mostly repeats.", "note": "This is one small glass. Its step scatters from glass to glass by 0.6 to 1.2 V, depending on the layer, so only the mean of many is a prediction. A state's shares are as the DFT code divides it among the atoms, and another division would give other shares.", "zero_of_the_shifts": "The blank only adds HfO₂ to HfO₂, which should shift nothing, yet its vacuum step lies 0.26 ± 0.05 V from that of the stack with no layer, for an unknown cause. So the zero of these shifts is unsure by about that much, and those from the blank were mostly more negative than the measured ones.", "threshold_shift_of_all_cells_V": {"mean": -0.437, "standard_error": 0.076, "cells": 127, "mean_from_the_stack_with_no_layer": -0.168}, "r2SCAN": {"vacuum_step_hafnia_less_silica_eV": -1.818, "slab_gap_eV": 4.18, "highest_filled_state_shares": {"O": 0.93, "Si": 0.03, "Hf": 0.01, "Mg": 0.0, "Ac": 0.03}, "lowest_empty_state_shares": {"O": 0.39, "Si": 0.0, "Hf": 0.61, "Mg": 0.0, "Ac": 0.0}, "threshold_shift_V": 0.274, "largest_force_left_eV_per_angstrom": 0.094, "dopants": {"Ac": {"effective_coordination_number": 6.13, "oxygen_bond_angstrom": 2.564, "share_of_its_oxygens_on_Si": 0.59, "share_of_its_oxygens_on_Hf": 0.41}, "Mg": {"effective_coordination_number": 4.21, "oxygen_bond_angstrom": 1.982, "share_of_its_oxygens_on_Si": 0.67, "share_of_its_oxygens_on_Hf": 0.44}}, "Si_O_Si_bridges": 40, "oxygens_on_one_Si": 16, "O_O_bonds": 0}, "structure_from_the_learned_potentials": {"cell_angstrom": [10.5, 10.5, 30.0], "elements": "O Si Si Si O O O Si O O O O O O O Si O O Si Si O O Si O O Si O O Si O Si O Si O Si O O O Si O O O O O Si Si O O O Si O O O O Si O O Si O O O O O Si O Si O Si Si Si O O O O O Hf O Hf O O Hf Hf Hf Hf Hf O O O Hf O O O O Hf O Hf O O O O O O O O O O O O O Hf O Hf Hf O Hf Hf O O O O Hf Hf O O O Hf O O Hf O Hf Hf Hf O O O Hf O O O O Hf O O O O O Mg O O Ac O O O Ac Mg O O Ac Ac Ac Ac O", "tags": "1110101001101010110001001000111010000111111011110110101010000101001110101111211111112121212222212212122212221221222111112111222111222211221221211111111111111111111", "positions_angstrom": [[3.935, 6.282, 14.974], [5.948, 9.76, 10.43], [2.794, 3.035, 12.704], [6.634, 8.382, 7.71], [1.877, 4.755, 15.305], [3.826, 2.789, 9.025], [6.907, 9.952, 11.743], [9.465, 2.589, 8.478], [0.504, 2.255, 8.014], [3.435, 8.987, 14.766], [1.41, 6.248, 10.289], [0.215, 10.23, 7.971], [4.779, 8.683, 10.885], [9.564, 5.928, 6.29], [5.214, 0.71, 10.157], [0.152, 10.073, 6.336], [9.734, 3.638, 12.225], [5.309, 3.383, 10.987], [8.408, 1.641, 6.041], [4.251, 2.934, 7.485], [5.741, 6.997, 7.712], [3.223, 6.866, 12.019], [5.97, 5.375, 7.633], [7.142, 5.053, 6.569], [7.508, 4.39, 11.386], [5.689, 0.572, 6.303], [8.088, 7.968, 7.166], [10.138, 7.206, 8.601], [9.22, 2.134, 11.68], [8.699, 5.789, 13.313], [6.154, 4.701, 10.638], [8.391, 1.663, 7.676], [1.92, 5.9, 11.793], [6.766, 9.087, 9.152], [2.854, 0.858, 6.348], [1.548, 0.157, 5.676], [4.211, 0.313, 5.633], [1.342, 0.8, 10.152], [0.003, 7.068, 10.157], [1.951, 1.994, 13.618], [2.215, 4.287, 11.866], [8.76, 7.832, 17.199], [0.852, 6.292, 12.9], [4.683, 4.481, 7.186], [10.148, 7.092, 16.764], [4.747, 7.334, 11.818], [5.327, 7.746, 13.28], [9.188, 2.26, 10.061], [3.076, 2.492, 6.424], [3.485, 4.718, 15.079], [9.347, 6.099, 10.812], [6.43, 4.784, 9.068], [0.091, 8.419, 11.073], [9.149, 4.119, 8.081], [4.542, 7.81, 14.728], [2.651, 0.53, 7.959], [5.552, 6.112, 11.152], [9.586, 7.378, 7.067], [9.504, 0.503, 5.642], [8.792, 3.213, 5.642], [6.974, 1.133, 5.452], [10.195, 1.021, 12.316], [6.045, 9.573, 6.797], [4.468, 2.156, 10.372], [5.433, 1.809, 7.339], [8.686, 4.574, 6.587], [7.797, 1.783, 12.466], [7.016, 0.456, 13.099], [8.856, 5.025, 11.932], [1.196, 0.878, 8.593], [4.302, 4.0, 16.264], [10.424, 8.464, 6.17], [7.144, 0.322, 19.331], [3.244, 2.231, 18.931], [8.628, 1.129, 16.901], [8.329, 6.915, 19.088], [10.212, 1.306, 22.733], [1.48, 1.15, 18.535], [2.382, 4.961, 18.227], [8.654, 5.326, 20.453], [5.208, 1.491, 19.111], [10.218, 3.978, 20.509], [10.473, 9.284, 20.466], [6.523, 9.201, 20.438], [6.712, 5.085, 24.121], [1.366, 5.202, 20.484], [4.964, 9.037, 24.486], [5.008, 2.66, 20.866], [4.964, 7.669, 23.015], [3.831, 3.745, 13.773], [3.208, 3.834, 22.535], [6.712, 6.552, 22.727], [10.216, 3.834, 22.538], [10.212, 5.083, 24.124], [3.21, 1.305, 22.73], [8.557, 1.72, 18.778], [4.96, 3.787, 24.486], [1.465, 9.033, 24.487], [5.278, 0.774, 17.237], [10.211, 6.553, 22.731], [5.02, 7.906, 20.955], [1.464, 3.786, 24.498], [1.462, 0.976, 24.548], [8.462, 0.98, 24.547], [4.746, 10.334, 20.137], [8.459, 6.231, 24.545], [6.719, 3.832, 22.538], [4.963, 0.978, 24.54], [1.395, 2.645, 20.869], [4.963, 2.419, 23.014], [6.72, 9.082, 22.532], [0.805, 4.064, 16.937], [1.462, 7.668, 23.012], [1.461, 6.23, 24.545], [8.463, 7.67, 23.013], [1.493, 6.666, 19.021], [10.016, 0.346, 19.252], [5.58, 7.943, 15.953], [8.523, 2.686, 20.783], [10.255, 7.751, 19.28], [10.212, 10.33, 24.118], [3.302, 8.93, 20.431], [1.542, 7.881, 20.914], [10.181, 5.746, 17.787], [3.214, 6.554, 22.731], [6.715, 10.333, 24.117], [10.214, 9.082, 22.531], [8.383, 8.276, 20.788], [6.686, 4.212, 20.304], [6.667, 8.118, 18.772], [1.462, 2.421, 23.022], [8.464, 2.423, 23.02], [3.212, 10.33, 24.117], [8.468, 3.788, 24.496], [10.31, 3.01, 18.647], [1.792, 10.27, 20.08], [3.211, 5.082, 24.122], [6.716, 1.304, 22.727], [9.963, 3.789, 15.53], [4.964, 6.23, 24.548], [8.466, 9.036, 24.488], [3.074, 3.838, 20.31], [3.212, 9.082, 22.53], [4.756, 4.978, 19.99], [3.424, 1.937, 11.628], [5.664, 0.758, 13.916], [3.232, 7.645, 18.885], [10.452, 5.199, 14.254], [0.599, 9.678, 14.337], [6.743, 2.847, 18.813], [9.388, 8.145, 13.256], [2.158, 10.411, 17.212], [1.416, 2.21, 16.694], [1.134, 7.674, 17.088], [3.828, 1.392, 15.514], [1.782, 9.038, 15.834], [8.044, 10.171, 14.139], [6.963, 5.484, 18.671], [4.854, 6.088, 17.765], [7.087, 9.69, 16.636], [1.735, 10.22, 12.05], [10.094, 1.444, 14.866], [10.07, 6.875, 15.204]]}, "structure_after_r2SCAN": {"cell_angstrom": [10.5, 10.5, 30.0], "elements": "O Si Si Si O O O Si O O O O O O O Si O O Si Si O O Si O O Si O O Si O Si O Si O Si O O O Si O O O O O Si Si O O O Si O O O O Si O O Si O O O O O Si O Si O Si Si Si O O O O O Hf O Hf O O Hf Hf Hf Hf Hf O O O Hf O O O O Hf O Hf O O O O O O O O O O O O O Hf O Hf Hf O Hf Hf O O O O Hf Hf O O O Hf O O Hf O Hf Hf Hf O O O Hf O O O O Hf O O O O O Mg O O Ac O O O Ac Mg O O Ac Ac Ac Ac O", "tags": "1110101001101010110001001000111010000111111011110110101010000101001110101111211111112121212222212212122212221221222111112111222111222211221221211111111111111111111", "positions_angstrom": [[4.161, 6.277, 14.898], [5.995, 9.777, 10.423], [2.949, 3.023, 12.654], [6.634, 8.382, 7.71], [2.123, 4.733, 15.219], [3.826, 2.789, 9.025], [6.987, 9.964, 11.701], [9.465, 2.589, 8.478], [0.504, 2.255, 8.014], [3.684, 8.974, 14.688], [1.451, 6.151, 10.2], [0.215, 10.23, 7.971], [4.803, 8.72, 10.869], [9.564, 5.928, 6.29], [5.293, 0.718, 10.083], [0.152, 10.073, 6.336], [9.841, 3.643, 12.162], [5.407, 3.35, 10.961], [8.408, 1.641, 6.041], [4.251, 2.934, 7.485], [5.741, 6.997, 7.712], [3.274, 6.863, 11.928], [5.97, 5.375, 7.633], [7.142, 5.053, 6.569], [7.582, 4.436, 11.383], [5.689, 0.572, 6.303], [8.088, 7.968, 7.166], [10.138, 7.206, 8.601], [9.334, 2.128, 11.655], [8.808, 5.72, 13.368], [6.218, 4.694, 10.639], [8.391, 1.663, 7.676], [2.014, 5.836, 11.694], [6.766, 9.087, 9.152], [2.854, 0.858, 6.348], [1.548, 0.157, 5.676], [4.211, 0.313, 5.633], [1.381, 0.837, 10.141], [0.09, 7.053, 10.132], [2.117, 2.018, 13.607], [2.384, 4.243, 11.76], [9.153, 7.871, 17.138], [0.948, 6.177, 12.812], [4.683, 4.481, 7.186], [10.502, 7.082, 16.68], [4.8, 7.332, 11.747], [5.48, 7.702, 13.169], [9.201, 2.252, 10.046], [3.076, 2.492, 6.424], [3.725, 4.715, 14.972], [9.402, 6.182, 10.88], [6.43, 4.784, 9.068], [0.29, 8.401, 11.019], [9.149, 4.119, 8.081], [4.774, 7.796, 14.644], [2.651, 0.53, 7.959], [5.594, 6.112, 11.082], [9.586, 7.378, 7.067], [9.504, 0.503, 5.642], [8.792, 3.213, 5.642], [6.974, 1.133, 5.452], [10.317, 1.025, 12.278], [6.045, 9.573, 6.797], [4.543, 2.149, 10.331], [5.433, 1.809, 7.339], [8.686, 4.574, 6.587], [7.924, 1.783, 12.453], [7.184, 0.431, 13.061], [8.943, 5.028, 11.949], [1.196, 0.878, 8.593], [4.566, 3.996, 16.14], [10.424, 8.464, 6.17], [7.545, 0.353, 19.308], [3.655, 2.241, 18.84], [8.94, 1.094, 16.857], [8.729, 6.926, 18.99], [10.635, 1.351, 22.626], [1.88, 1.158, 18.483], [2.754, 4.922, 18.178], [9.054, 5.353, 20.383], [5.623, 1.496, 19.026], [10.61, 4.021, 20.41], [10.894, 9.303, 20.361], [6.932, 9.204, 20.323], [7.135, 5.13, 24.014], [1.752, 5.236, 20.408], [5.386, 9.082, 24.379], [5.444, 2.676, 20.778], [5.386, 7.714, 22.908], [4.036, 3.76, 13.652], [3.63, 3.879, 22.429], [7.134, 6.597, 22.62], [10.638, 3.879, 22.432], [10.634, 5.128, 24.017], [3.633, 1.35, 22.623], [8.949, 1.727, 18.696], [5.382, 3.832, 24.379], [1.887, 9.078, 24.38], [5.642, 0.803, 17.175], [10.634, 6.598, 22.624], [5.428, 7.916, 20.866], [1.887, 3.832, 24.391], [1.884, 1.021, 24.441], [8.884, 1.025, 24.44], [5.145, 10.316, 20.009], [8.881, 6.276, 24.438], [7.142, 3.877, 22.431], [5.386, 1.023, 24.433], [1.803, 2.673, 20.77], [5.385, 2.464, 22.908], [7.142, 9.127, 22.425], [1.103, 4.038, 16.857], [1.884, 7.713, 22.906], [1.884, 6.275, 24.438], [8.885, 7.715, 22.906], [1.893, 6.675, 18.91], [10.43, 0.374, 19.185], [5.872, 7.906, 15.825], [8.928, 2.713, 20.721], [10.667, 7.778, 19.192], [10.635, 10.375, 24.012], [3.721, 8.916, 20.301], [1.964, 7.888, 20.814], [10.529, 5.755, 17.73], [3.636, 6.599, 22.624], [7.137, 10.378, 24.01], [10.637, 9.128, 22.424], [8.79, 8.274, 20.706], [7.088, 4.221, 20.188], [7.066, 8.128, 18.672], [1.884, 2.466, 22.915], [8.887, 2.468, 22.913], [3.634, 10.375, 24.01], [8.89, 3.833, 24.39], [10.653, 3.04, 18.584], [2.208, 10.268, 20.015], [3.634, 5.127, 24.015], [7.138, 1.349, 22.621], [10.213, 3.749, 15.537], [5.386, 6.275, 24.441], [8.888, 9.082, 24.382], [3.457, 3.882, 20.144], [3.634, 9.127, 22.424], [5.156, 4.978, 19.876], [3.538, 1.891, 11.596], [5.861, 0.742, 13.908], [3.635, 7.626, 18.763], [10.604, 5.123, 14.212], [0.829, 9.667, 14.32], [7.158, 2.862, 18.712], [9.591, 8.071, 13.197], [2.557, 10.4, 17.192], [1.72, 2.185, 16.656], [1.5, 7.641, 16.984], [4.092, 1.447, 15.492], [2.079, 9.069, 15.777], [8.233, 10.134, 14.063], [7.38, 5.488, 18.575], [5.263, 6.057, 17.586], [7.376, 9.698, 16.536], [1.914, 10.224, 12.026], [10.312, 1.412, 14.778], [10.368, 6.81, 15.143]]}, "run_times": ["melt and quench of 2 cells with the learned potential PET-MAD, 64 runs (163 atoms): 2,132 to 4,833 s each on 4 vCPUs (AMD EPYC, Intel Xeon).", "r²SCAN relaxation, 127 runs (163 atoms): 269 to 2,180 s each on 16 vCPUs (AMD EPYC, Intel Xeon).", "HSE06 single point, 4 runs (163 atoms): 701 to 1,604 s each on 16 vCPUs (AMD EPYC, Intel Xeon)."]}